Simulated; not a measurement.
{"formula": "PdIr2F9", "space_group": "P321", "property": "Mössbauer parameters", "of": {"nucleus": "193Ir"}, "method": {"name": "r²SCAN", "program": "dft", "known_error": "These runs use the DFT code's usual PAW data, as the ground state did."}, "notes": ["The hyperfine field rests on the calculated magnetic order, leaves out its orbital and dipolar parts, which can be as large, and isn't given as a value. It has hardly been tested at this nucleus, and may be several times off.", "Spin–orbit coupling is left out, which can move the gradients at and beside Ir. In our tests it moved some heavy elements' by next to nothing, and Bi's in Bi₂Se₃ by over half.", "The gradients are those of the magnetic state, whose order, uneven filling of the orbitals or slight distortion can give a site a gradient or an asymmetry that the structure's symmetry forbids.", "The gradient at Ir depends on how its open d shell is filled, which spin–orbit coupling, left out here, can change. In our tests on four salts of Fe with nearly degenerate d orbitals, the splittings were mostly 1.6 to 3 times too large.", "The remaining notes are on the crystal's structure and ground state.", "Without a U, r²SCAN can turn an insulating oxide or halide with moments into a metal.", "The magnetic orders were compared without spin–orbit coupling, which is strong on Ir, and can change which is lowest.", "r²SCAN can give a metal moments that are too large, or that the real one lacks, and can choose the wrong order."], "caution": "The crystal's structure or ground state is in some doubt; see the notes after the results.", "structure": {"cell": {"a": 5.054, "c": 7.383}, "sites": [["Pd", "1a", 0, 0, 0], ["Ir", "2d", "1/3", "2/3", 0.3462], ["F", "3f", 0.6547, 0, 0.5], ["F", "6g", 0.0353, 0.3502, 0.1912]], "relaxed_in": "r²SCAN", "starting_structure": "a calculated one, made by putting other elements into a structure from the Materials Project or the Crystallography Open Database and relaxing it with the learned potential PET-OMat"}, "values": {"sites": {"Ir": {"isomer_shift_mm_per_s": -2.46, "quadrupole_splitting_mm_per_s": 2.45, "Vzz_1e21_V_per_m2": 15.9, "asymmetry": 0, "Vzz_axis": "along c", "contact_hyperfine_field_T": null}}}, "ground_state": {"method": "r²SCAN", "program": "dft", "energy_above_hull_meV_per_atom": 45, "magnetic_order": "ferromagnetic"}, "notes_on_the_results": {"notes": ["The parameters are for atoms at rest. Velocities are for the γ ray of 73 keV. The splitting has the sign of eQVzz, for the ground level's tabulated quadrupole moment Q of +751 mb (Stone, IAEA, INDC(NDS)-0833, 2021).", "At Ir the calculation gives a contact hyperfine field of −21.2 T, counted as positive along the crystal's net spin moment.", "By Löwdin's projections in the DFT code, Ir's d orbitals hold 6.89 electrons, and dxy + dx²−y² − (dxz + dyz)/2 − dz² is +0.23, with z along the axis of Vzz. These counts move charge from anions to cations, so they compare only between sites with like neighbours, and to about 0.03 electron. A positive imbalance makes Vzz more positive, but uneven p orbitals, which aren't counted, often outweigh it.", "The isomer shift is against Ir metal, from the density at the nucleus by a straight line that is fitted to the measured shifts of 7 sites. So few sites make the known error itself unsure, and five of them are complex ions, which we calculated in salts of our own choice.", "The remaining notes are on the crystal's structure and ground state.", "The Pd ions lie on a symmetry axis and, by a rough count from the net moment, may have their d level partly filled. Uniform strains that split it led to no clearly lower state, but no run started from a Jahn–Teller distortion that alternates from ion to ion. So r²SCAN could have missed a gap that needs such a distortion, or an order of the orbitals or charges.", "The ground state's Fermi level lies about 0.3 eV below a gap of about 0.6 eV, with 1 hole between them for every 12 atoms.", "We don't give the band gap with spin–orbit coupling, which is in doubt."]}, "run_times": {"this_property": ["r²SCAN single point with electric field gradients (12 atoms, 1,521 k-points, spin-polarised): 4.7 min on 4 vCPUs (Intel Xeon).", "r²SCAN single point with electric field gradients on a coarser k-mesh as a check (12 atoms, 700 k-points, spin-polarised): 2.9 min on 4 vCPUs (Intel Xeon).", "r²SCAN single point (12 atoms, 700 k-points, spin-polarised): 33 s on 16 vCPUs (AMD EPYC).", "Together these used 39 vCPU-minutes."]}}